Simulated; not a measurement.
{"material": "Pm-3m FeCo(110) on P4/mmm NbIr(100)", "family": "joints between two conductors", "design": {"substrate": "NbIr", "film": "FeCo", "fit": 1}, "method": "One abrupt interface between two stoichiometric slabs in vacuum, at 0 K, with the film strained to the substrate. Indices are on the axes of each space group's standard setting. Each crystal was relaxed beforehand in r²SCAN+rVV10 in VASP. The learned potential PET-MAD ranked its faces and endings, and with D3 chose the arrangement, and but for magnetic metals and some other magnets set the film's thinning and inner displacements and each slab's far face, which DFT holds as they are. r²SCAN+rVV10 in our DFT code (PAW, 480 eV, dipole correction) relaxed up to 6 Å on each side of the interface, and the same atoms of each slab alone, for up to three pairs of endings. The values are those of the pair with the highest work of separation less the cost of its two cuts, which is the potential's less what the bare slabs gain in DFT.", "check_against_measurements": {"summary": "The works were compared with published values for 30 pairs. The 6 pairs of solid elements, whose values rest on estimated surface energies, were 0.27 J/m² off (root mean square), but the 24 of a metal on a carbide, nitride or boride, mostly measured as liquid drops and then raised by 28% (the median by which the solid metals' calculated surface energies exceed their liquids' measured surface tensions), were 1.3 J/m² too high on average, and their differences hardly beat predicting none (1.15 against 1.26 J/m²). The work functions of 41 faces, nearly all of elements, were 0.31 eV off, and 0.11 eV too low on average. Works between other compounds, and the distance, are unchecked. About a fifth of the library was added after this comparison: most of its magnets, ordered alloys and semimetals, every crystal of over 24 atoms, and those with Pr, Nd or a noble gas.", "properties": {"work of separation": {"bar": "missed, with an error in a change of 1.18 J/m², against a bar of 0.45 and 1.44 for predicting no change", "least_change_taken_as_resolved": "1.45 J/m²"}, "contact potential": {"bar": "missed, with an error in a change of 0.41 eV, against a bar of 0.30 and 0.82 for predicting no change", "least_change_taken_as_resolved": "0.45 eV"}}}, "warnings": ["Nothing tests how far the two crystals would react in time, or whether this interface could be grown. Other faces, endings or oxygen contents can give very different values."], "substrate": {"formula": "NbIr", "space_group": "P4/mmm", "lattice_lengths_A": [2.853, 2.853, 3.857], "face": "(100)", "cells_in_the_ending": 1, "outer_planes_before_relaxing": "Ir, Nb at 1.4 Å, Ir at 2.9 Å", "on_the_relaxed_bare_face": "each element's outermost atom lies at a depth of 0.0 Å for Ir and 1.1 Å for Nb", "bare_work_function_eV": 4.55}, "film": {"formula": "FeCo", "space_group": "Pm-3m", "lattice_lengths_A": [2.828, 2.828, 2.828], "face": "(110)", "cells_in_the_ending": 1, "outer_planes_before_relaxing": "FeCo, FeCo at 2.0 Å", "on_the_relaxed_bare_face": "each element's outermost atom lies at a depth of 0.0 Å for Fe and 0.1 Å for Co", "note": "The lattice lengths are the unstrained crystal's, and the bare levels the strained film's.", "bare_work_function_eV": 5.03}, "fit": "1 cell of FeCo(110) on 1 of NbIr(100), with [001] along [010], in 11.0 Å² and 22 atoms; the film is strained by +0.9% and −3.6% in the plane and +1.5% along its normal", "values": {"work_of_separation_J_per_m2": 5.1, "shortest_distance_across_A": 2.48, "contact_potential_eV": 0.49}, "standard_errors": {}, "definitions": {"work_of_separation_J_per_m2": "The energy to part the interface into two relaxed slabs, with the film still strained.", "shortest_distance_across_A": "The shortest distance between an atom of the substrate and one of the film.", "contact_potential_eV": "The film's work function less the substrate's, on the bare faces that join."}, "search": ["the learned potential PET-MAD, with D3's dispersion, relaxed 32 placings of 2 pairs of endings, and has a work of separation of 5.86 J/m² for this one", "NbIr ends, before relaxing and in one cell of its face, in Ir, Nb at 1.4 Å, Ir at 2.9 Å", "FeCo ends, before relaxing and in one cell of its face, in FeCo, FeCo at 2.0 Å", "NbIr's (100) is (110) on the fcc-like axes that are often used for it", "the potential has no spin, and was given Cr in place of Fe and Ni in place of Co", "in the search, ferromagnetic FeCo kept its bulk's structure throughout"], "other_endings": ["in the same DFT with NbIr ending in Nb, Ir at 1.4 Å, Nb at 2.9 Å, which ranks 1.28 J/m² behind: contact potential +1.25 eV and work of separation 3.82 J/m², with a bare work function of 3.79 eV for NbIr and Fe–Nb nearest across (its joined cell's furthest atom, of Fe, moved 0.14 Å)"], "bonding": "shortest distance across 2.48 Å (Fe–Ir, the film's atom first); contacts within 1.17 times their covalent radii and 0.7 Å of both atoms' shortest: Fe–Ir 18.2 per nm² at 2.48–2.49 Å, Co–Ir 18.2 per nm² at 2.77–2.78 Å", "structure": {"cell_A": [[2.853, 0.0, 0.0], [0.0, 3.857, 0.0], [0.0, 0.0, 38.4]], "symbols": "Nb Ir Nb Ir Nb Ir Nb Ir Nb Ir Fe Co Fe Co Fe Co Fe Co Fe Co Fe Co", "substrate_atoms": 10, "positions_from_the_learned_potential_A": [[2.85, 0.0, 6.83], [1.43, 1.93, 8.03], [0.0, 0.0, 9.55], [1.43, 1.93, 10.97], [0.0, 0.0, 12.39], [1.43, 1.93, 13.81], [0.0, 3.86, 15.26], [1.43, 1.93, 16.68], [0.01, 3.86, 18.23], [1.44, 1.93, 19.46], [0.01, 3.81, 31.57], [1.44, 1.88, 31.57], [0.01, 1.88, 29.54], [1.44, 3.81, 29.54], [0.01, 3.81, 27.51], [1.44, 1.88, 27.51], [0.01, 1.88, 25.48], [1.44, 3.81, 25.48], [0.01, 3.81, 23.45], [1.44, 1.88, 23.45], [0.01, 1.88, 21.42], [1.44, 3.81, 21.42]], "relaxed_positions_A": [[2.85, 0.0, 6.83], [1.43, 1.93, 8.03], [0.0, 0.0, 9.55], [1.43, 1.93, 10.97], [0.0, 0.0, 12.39], [1.43, 1.93, 13.81], [0.0, 3.86, 15.27], [1.43, 1.93, 16.68], [0.01, 3.86, 18.27], [1.43, 1.93, 19.41], [0.01, 3.84, 31.48], [1.43, 1.91, 31.48], [0.01, 1.91, 29.45], [1.43, 3.84, 29.45], [0.01, 3.84, 27.42], [1.43, 1.91, 27.42], [0.01, 1.91, 25.42], [1.43, 3.84, 25.41], [0.01, 3.84, 23.38], [1.43, 1.91, 23.43], [0.01, 1.91, 21.45], [1.43, 3.84, 21.41]], "largest_force_eV_per_A": 0.043}, "run_times": ["structure search with the learned potential PET-MAD and D3 (22 atoms): 66 s on 16 vCPUs (Intel Xeon).", "r²SCAN+rVV10 relaxation of a slab in our DFT code, 5 runs (10 to 22 atoms): 36 to 200 s each on 16 vCPUs (AMD EPYC, Intel Xeon).", "r²SCAN+rVV10 single point of a slab in our DFT code, 5 runs (10 to 22 atoms): 13 to 381 s each on 16 vCPUs (Intel Xeon)."]}